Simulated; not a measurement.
{"formula": "Y3Cu4Zn2", "space_group": "Amm2", "property": "orbital make-up of the electronic states", "method": {"name": "r²SCAN, with Löwdin's projections of the states", "program": "our DFT code", "known_error": "In our tests on 61 crystals, our DFT code and VASP agreed within 0.05 eV on a centre and 1 point on a share nine times in ten, but another choice of orbitals often changes a share by 10 to 60% of itself, and typically moves a centre by 0.1 eV, or by 0.3 for an early metal's d and 0.7 for a metal's p."}, "notes": ["Our DFT code projects the states on free atoms' orbitals, made orthogonal by Löwdin's method, and our own script averages over energy, so counts and shares are approximate.", "A shell's centre is the mean energy of the middle 80% of its filled states, over all its element's atoms, and its marks are the means around their 10% and 90% points. Its count includes its share of the bonds, so a formally empty shell has one too.", "In our tests against measurement (in arXiv:1505.05245 and arXiv:2007.11150), r²SCAN put the d states of Zn and Cd 1.6 to 3.2 eV too high.", "Energies are from the Fermi level, and states are counted down to −12 eV, or −17 for Y 4d and Zn 3d. A shell may have gaps between its marks, so its centre is a mean and needn't be a level. Weight in a distant band can pull a mark far out, and the centre too.", "Densities of states are of both spins, and are converged to about 5%, except beside narrow peaks and in dips. Those at the Fermi level are averaged over about 0.1 eV, so beside a steep edge they take in its tail.", "The rest of the states lies in shells that aren't named, such as most elements' outer s, or in no orbital, as between the atoms. Most metals' empty p shells aren't projected on, so their neighbours' counts and shares take in part of that weight.", "The d shell of Y is wide enough to take in part of the neighbours' states, so its weight in the filled states and at the Fermi level can be too high."], "structure": {"cell": {"a": 3.84, "b": 12.182, "c": 7.022}, "sites": [["Y", "2a", 0, 0, 0], ["Y", "4d", 0, 0.2024, 0.3748], ["Cu", "2a", 0, 0, 0.5834], ["Cu", "2b", 0.5, 0, 0.3438], ["Cu", "4e", 0.5, 0.1673, 0.0793], ["Zn", "4e", 0.5, 0.1184, 0.7002]], "relaxed_in": "r²SCAN", "starting_structure": "a guess, made by putting other elements into another crystal's structure, and relaxing or resizing it with learned potentials"}, "values": {"filled_shells": {"Y 4d": {"electrons_per_atom": 2.4, "centre_eV": -2.07, "lower_mark_eV": -4.8, "upper_mark_eV": -0.2}, "Cu 3d": {"electrons_per_atom": 9.7, "centre_eV": -3.27, "lower_mark_eV": -3.8, "upper_mark_eV": -2.4}, "Zn 3d": {"electrons_per_atom": 10.0, "centre_eV": -7.22, "lower_mark_eV": -7.4, "upper_mark_eV": -7.1}}, "states_at_the_fermi_level_per_eV_per_atom": 0.64, "mean_states_per_eV_per_atom_in_ranges_from_the_fermi_level": {"−1.5 to 0 eV": 0.48, "−0.3 to 0 eV": 0.7, "0 to 0.3 eV": 0.61, "0 to 1.5 eV": 0.54}, "shares_at_the_fermi_level_percent": {"Y 4d": 54, "Cu 3d": 6, "the rest": 39}, "states_at_the_fermi_level_per_eV_per_atom_of_its_element": {"Y 4d": 1.05, "Cu 3d": 0.088, "Zn 3d": 0.009}}, "ground_state": {"method": "r²SCAN", "program": "our DFT code", "energy_above_hull_meV_per_atom": 24, "magnetic_order": "none"}, "notes_on_the_results": {"notes": ["Within 1.5 eV of the Fermi level the density of states, per eV and atom and averaged over about 0.1 eV, is highest (0.76) at +0.45 eV. It stays above half of that from −0.97 to +1.13 eV. Within 1.5 eV of the Fermi level it is lowest (0.23) at −1.30 eV."]}, "run_times": {"this_property": ["Our DFT code, r²SCAN single point with density of states (9 atoms, 324 k-points, 2,057-point k-mesh for the density of states): 48 s on 16 vCPUs (AMD EPYC)."]}}